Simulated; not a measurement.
{"formula": "Rb2NpNb3O12", "space_group": "R-3m", "property": "effective masses", "method": {"name": "r²SCAN without spin–orbit coupling or phonons, as the bare bands' conductivity masses, averaged over each edge's carriers at 300 K", "program": "The DFT code and BoltzTraP2 26.3.1"}, "notes": ["A carrier's mass is the harmonic mean over directions.", "The distance to the next band is the least at one k-point, among the states within 0.1 eV of the edge.", "A density-of-states mass gives the effective density of states at 300 K, and can lie under the conductivity mass where a band isn't parabolic.", "Values are capped at 50 mₑ. A heavier mass is only rough, and the interpolation's noise can make it far too light.", "In reality an actinide's 5f bands are much changed by spin–orbit coupling and by correlation, which are left out, so the figures for any edge that is made of them are only a rough guide.", "Coordinates of k are in the reciprocal axes of the conventional cell.", "The remaining notes are on the crystal's structure and ground state.", "Where empty 5f levels set the gap, that in r²SCAN can be far narrower than a hybrid functional's, and we haven't tested it against measurement.", "With spin–orbit coupling a gap in r²SCAN is usually too narrow, so it needn't be nearer the real one than the gap without."], "caution": "Some of these results are doubtful; see the notes after them.", "values": {"electron_mass_mₑ": "over 50", "electron_masses_by_direction_mₑ": {"in the ab plane": "over 50", "along c": "over 50"}, "electron_density_of_states_mass_mₑ": 38, "effective_density_of_conduction_states_at_300_K_per_cm3": 6e+21, "conduction_bottom_at": "Γ", "distance_to_the_next_conduction_band_eV": 0.47, "hole_mass_mₑ": 2.9, "hole_masses_by_direction_mₑ": {"in the ab plane": 4.0, "along c": 1.9}, "hole_density_of_states_mass_mₑ": 6.0, "effective_density_of_valence_states_at_300_K_per_cm3": 3.7e+20, "valence_top_at": "zone-boundary point k = (0, 0, 1.5)", "distance_to_the_next_valence_band_eV": 0.02}, "structure": {"cell": {"a": 7.391, "c": 18.79}, "sites": [["Rb", "6c", 0, 0, 0.3929], ["Np", "3a", 0, 0, 0], ["Nb", "9d", 0.5, 0, 0.5], ["O", "18h", 0.1253, 0.8747, 0.1848], ["O", "18h", 0.1277, 0.8723, 0.9382]], "relaxed_in": "r²SCAN", "starting_structure": "a calculated one from the Alexandria database"}, "ground_state": {"method": "r²SCAN", "program": "dft", "energy_above_hull_meV_per_atom": 49, "magnetic_order": "none"}, "notes_on_the_results": {"notes": ["The conduction band comes within 0.02 eV of its bottom at the zone-boundary point k = (0, 0, 1.5) too.", "Electrons, whose edge lies at Γ: 12000 mₑ in the ab plane and 22000 along c, with a harmonic mean of 14000. Their band comes within 0.02 eV of that edge at the zone-boundary point k = (0, 0, 1.5), where the gap counts as direct. Their density-of-states mass, with all bands and valleys, is 38.5 mₑ. At the edge's own wavevector, the next band lies 0.98 eV higher. Among the states within 0.1 eV of the edge, that vertical distance falls to about 0.47 eV.", "The gap of these bands, 0.98 eV, is well under HSE06's with spin–orbit coupling, 2.26, so their edges may be other states than the real ones, or have other shapes."], "on_the_method": {"known_error": "We have no test on bands as narrow as its electrons', whose masses depend strongly on the functional, and whose real carriers often hop as small polarons."}}, "run_times": {"this_property": ["r²SCAN single point with band energies, 2 runs (18 atoms, 3×3×3 k-mesh): 15 s (bands at 1 k-point) and 24 s (bands at 32 k-points) on 4 vCPUs (Intel Xeon).", "r²SCAN single point with band energies, 4 runs (18 atoms, 3×3×3 k-mesh): from 28 s (bands at 196 k-points) to 36 s (bands at 320 k-points) on 16 vCPUs (Intel Xeon), summing to 2.2 min.", "BoltzTraP2, band interpolation and Boltzmann transport (18 atoms, 6 bands, 444 irreducible k-points): 4 s on 4 vCPUs (Intel Xeon).", "Together these used 38 vCPU-minutes."]}}